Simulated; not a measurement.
{"formula": "LaMg2InSn", "space_group": "I4mm", "property": "relaxed structure and formation energy", "method": {"name": "r²SCAN", "program": "dft", "known_error": "On alloys and other crystals with few anions or none in our tests, it missed measured formation enthalpies by 0.05 eV per atom and volumes by 1.5% on average. Its competing phases and elements may have used any of our builds. Put on one zero, their energies agreed within 0.13 meV per atom in nine of ten, but about one magnetic run in fifty ended in another state."}, "notes": ["A learned potential took the relaxation's first steps, and DFT finished it. No distortion of lower symmetry was looked for, except any that an order of spins or orbitals brings, so the crystal may be unstable against one.", "The values with spin–orbit coupling rest on a further run, with no atom moved. All the others leave it out.", "The hull is built from a list of measured and predicted phases of these elements, in the same method. Most of those were relaxed by a learned potential and then loosely by DFT, which in a few left the potential's cell as it was.", "The states at the Fermi level are averaged over about 0.1 eV.", "Our list of phases has no other structure of this formula, so none was compared.", "r²SCAN puts grey tin, the reference for Sn, about 0.1 eV per atom too far below white tin, the metal (against the real difference in Mehl et al., arXiv:2010.07168). So a metal's formation energy can be about 0.1 eV too high for each Sn atom, as our fit to measured intermetallics also finds, with a wide scatter. That changes its energy above the hull only where elemental Sn is a competing phase."], "structure": {"cell": {"a": 4.603, "c": 12.565}, "sites": [["La", "2a", 0, 0, 0], ["Mg", "4b", 0, 0.5, 0.2476], ["In", "2a", 0, 0, 0.3828], ["Sn", "2a", 0, 0, 0.6052]], "relaxed_in": "r²SCAN", "before_relaxation": {"source": "a calculated one from the Open Quantum Materials Database", "space_group": "I4mm", "cell": {"a": 4.6, "c": 12.585}, "sites": [["La", "2a", 0, 0, 0], ["Mg", "4b", 0, 0.5, 0.2496], ["In", "2a", 0, 0, 0.385], ["Sn", "2a", 0, 0, 0.6082]]}}, "values": {"formation_energy_eV_per_atom": -0.501, "energy_above_hull_meV_per_atom": 26, "cohesive_energy_eV_per_atom": 3.1, "band_gap_eV": 0.0, "states_at_fermi_level_per_eV_per_atom": 0.63, "unenhanced_sommerfeld_coefficient_mJ_per_K2_per_mol_of_atoms": 1.48, "density_g_per_cm3": 5.25, "volume_Å3_per_atom": 26.62, "magnetic_order": "none", "formation_energy_with_spin_orbit_eV_per_atom": -0.505, "band_gap_with_spin_orbit_eV": 0.0, "states_at_fermi_level_with_spin_orbit_per_eV_per_atom": 0.61, "dimensions_of_bonding": 3, "is_polar": true, "nearest_neighbours_Å": {"In–Sn": 2.79, "Mg–In": 2.86, "La–Sn": 3.51}, "neighbours": {"La": "4 Sn at 3.51 Å, 4 In at 3.57 Å and 8 Mg (4 at 3.87 and 4 at 3.92 Å)", "Mg": "2 In at 2.86 Å, 2 Sn at 2.91 Å, 4 Mg at 3.25 Å and 4 La (2 at 3.87 and 2 at 3.92 Å) [distorted cuboctahedron]", "In": "1 Sn at 2.79 Å, 4 Mg at 2.86 Å and 4 La at 3.57 Å", "Sn": "1 In at 2.79 Å, 4 Mg at 2.91 Å and 4 La at 3.51 Å"}, "lowest_mixture_of_other_formulas": [{"formula": "La4Mg7Sn6", "space_group": "C2/m", "share_of_atoms": 0.469, "formation_energy_eV_per_atom": -0.622, "structure_is_by_analogy": true}, {"formula": "LaMg2In2", "space_group": "I4/mmm", "share_of_atoms": 0.345, "formation_energy_eV_per_atom": -0.46, "structure_is_from": "OQMD"}, {"formula": "Mg2Sn", "space_group": "Fm-3m", "share_of_atoms": 0.103, "formation_energy_eV_per_atom": -0.26, "structure_is_from": "the Materials Project"}, {"formula": "LaIn3", "space_group": "P6_3/mmc", "share_of_atoms": 0.083, "formation_energy_eV_per_atom": -0.598, "structure_is_by_analogy": true}], "energy_above_that_mixture_meV_per_atom": 26}, "notes_on_the_results": {"notes": ["The formation energy is relative to double hcp La, hcp Mg, tetragonal In and grey Sn.", "No lower state came from starting with parallel or opposed spins."]}, "run_times": {"relaxation_and_ground_state": ["The learned potential PET-MAD, first guess at the structure, which DFT may not use (5 atoms): 10 s on 4 vCPUs (AMD EPYC).", "r²SCAN single point, 9 runs: from 7 s (5 atoms, 243 k-points, light settings) to 34 s (10 atoms, 128 k-points, spin-polarised, light settings) on 4 vCPUs (AMD EPYC), summing to 2.2 min.", "r²SCAN single point (10 atoms, 144 k-points, spin-polarised, light settings): 16 s on 16 vCPUs (AMD EPYC).", "r²SCAN relaxation (5 atoms, 256 k-points, 6 steps): 20 s on 4 vCPUs (AMD EPYC).", "r²SCAN single point with band energies (5 atoms, 400 k-points, bands at 153 k-points): 21 s on 4 vCPUs (AMD EPYC).", "r²SCAN single point with density of states (5 atoms, 147 k-points, 1,176-point k-mesh for the density of states): 14 s on 4 vCPUs (AMD EPYC).", "r²SCAN+SOC single point with density of states (5 atoms, 147 k-points, 1,176-point k-mesh for the density of states): 15 s on 16 vCPUs (AMD EPYC).", "Together these used 22 vCPU-minutes."]}}